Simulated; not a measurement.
{"formula": "Mg2Pd4In3", "space_group": "P-3m1", "property": "Bader charges", "method": {"name": "r²SCAN, with Bader's analysis of the density", "program": "our DFT code", "known_error": "In our tests on over 100 crystals, our DFT code's and VASP's mean charges of an element differed by 0.01 e in the median, and by about 0.3 e at most, in perchlorates, where our DFT code's match a calculation with all the electrons."}, "notes": ["Sites are numbered by element in the order of the structure's list, and are given only where an element's atoms differ by 0.05 e or more.", "A Bader charge is not an oxidation state: in a salt it's usually smaller, and in an alloy it also counts how the atoms share the space.", "Our own script averages the atoms' charges, and gives any maximum of the density on a bond between two like atoms of a non-metal or metalloid to those atoms.", "Electrons between the atoms, as in an electride, count as an atom's unless the density has a maximum there."], "structure": {"cell": {"a": 4.572, "c": 8.676}, "sites": [["Mg", "2d", "1/3", "2/3", 0.2093], ["Pd", "2c", 0, 0, 0.3253], ["Pd", "2d", "1/3", "2/3", 0.8951], ["In", "1a", 0, 0, 0], ["In", "2d", "1/3", "2/3", 0.5815]], "relaxed_in": "r²SCAN", "starting_structure": "a calculated one from the Alexandria database"}, "values": {"mean_charges_e": {"Mg": 1.6, "Pd": -1.0, "In": 0.26}, "charges_of_unlike_sites_e": {"Pd1": -0.95, "Pd2": -1.04, "In1": 0.43, "In2": 0.17}, "mean_basin_volumes_Å3": {"Mg": 5.8, "Pd": 22.0, "In": 19.2}}, "ground_state": {"method": "r²SCAN", "program": "our DFT code", "energy_above_hull_meV_per_atom": 64, "magnetic_order": "none"}, "run_times": {"this_property": ["Our DFT code, r²SCAN single point with Bader charges (9 atoms, 726 k-points): 32 s on 4 vCPUs (Intel Xeon)."]}}